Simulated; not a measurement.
{"formula": "BeAlSiO4(OH)", "space_group": "P2_1/c", "property": "relaxed structure and ground state", "method": {"name": "r²SCAN+rVV10", "program": "dft", "in_general": "The crystal is relaxed with density functional theory in a plane-wave PAW code, using r²SCAN+rVV10, with spin. That is r²SCAN, a meta-GGA functional, with the nonlocal rVV10 term for dispersion forces. DFT starts from a learned potential's guess (PET-MAD or PET-OMat) where that lies near the starting structure, and from the starting structure too where the guess goes far. A few collinear magnetic orders are tried wherever a moment survives, and the relaxation keeps the starting symmetry unless such an order lowers it. All this is at 0 K, for perfectly ordered crystals, without zero-point energy, spin–orbit coupling or a Hubbard U."}, "structure": {"cell": {"a": 4.622, "b": 14.281, "c": 4.769, "beta": 100.22}, "sites": [["Be", "4e", 0.0431, 0.199, 0.3265], ["Al", "4e", 0.4575, 0.5552, 0.2482], ["H", "4e", 0.513, 0.2054, 0.4795], ["Si", "4e", 0.036, 0.6002, 0.6773], ["O", "4e", 0.0277, 0.7003, 0.8441], ["O", "4e", 0.151, 0.6227, 0.3783], ["O", "4e", 0.2621, 0.5317, 0.8816], ["O", "4e", 0.2906, 0.0537, 0.8985], ["O", "4e", 0.3802, 0.1688, 0.3426]], "relaxed_in": "r²SCAN+rVV10", "starting_structure": "a measured one from the Crystallography Open Database", "before_relaxation": {"space_group": "P2_1/c", "cell": {"a": 4.634, "b": 14.322, "c": 4.78, "beta": 100.31}, "sites": [["Be", "4e", 0.0429, 0.1994, 0.3259], ["Al", "4e", 0.4571, 0.5553, 0.2488], ["H", "4e", 0.489, 0.198, 0.437], ["Si", "4e", 0.0364, 0.6003, 0.6775], ["O", "4e", 0.0248, 0.6998, 0.8431], ["O", "4e", 0.1521, 0.623, 0.38], ["O", "4e", 0.263, 0.5324, 0.8818], ["O", "4e", 0.2887, 0.0531, 0.8994], ["O", "4e", 0.3794, 0.168, 0.3404]]}}, "values": {"volume_Å3_per_atom": 8.6, "density_g_per_cm3": 3.11, "formation_energy_eV_per_atom": -2.835, "cohesive_energy_eV_per_atom": 6.06, "band_gap_eV": 6.31, "least_direct_gap_eV": 6.45, "magnetic_order": "none"}, "measured": ["Measured at an unlisted temperature: a = 4.634 Å, b = 14.322 Å, c = 4.780 Å and β = 100.31° (Hazen et al., American Mineralogist 71, 977, 1986; COD 9001014). The relaxed volume is 0.8% smaller. In the measured cell, the relaxed fractional coordinates put every atom but H within 0.02 Å of its measured place, and every H within 0.24 Å. A measured place of H is often rough, above all where it was found with X-rays, which hardly see H and put it too near the atom that it is bonded to."], "notes_on_the_results": {"notes": ["Relaxed BeAlSiO₄(OH): space group P2_1/c, 36 atoms in the primitive cell, 8.60 Å³ per atom, 3.11 g/cm³", "Neighbours: Be has 4 O (1 at 1.61, 1 at 1.62 and 2 at 1.66 Å) [BeO₄ tetrahedron, angles 104 to 114°]. Al has 6 O at 1.85 to 1.97 Å [AlO₆ octahedron, angles 80 to 99°]. H has 1 O at 0.97 Å, and faces 1 O at 2.14 Å (O–H···O 136°). Si has 4 O (1 at 1.62, 1 at 1.63 and 2 at 1.64 Å) [SiO₄ tetrahedron]. O1 has 1 Si at 1.64 Å and 2 Be at 1.66 Å. O2 has 1 Be at 1.62 Å, 1 Si at 1.64 Å and 1 Al at 1.91 Å. O3 and O4 have 1 Si at 1.62 to 1.63 Å and 2 Al at 1.85 to 1.97 Å. O5 has 1 H at 0.97 Å, 1 Be at 1.61 Å and 1 Al at 1.87 Å. The shortest Be–Si distance is 2.75 Å, Be–Be 2.79 Å, Al–Al 2.84 Å, Be–Al 3.07 Å, Al–Si 3.12 Å and Si–Si 3.31 Å.", "DFT ends in this structure both from the starting structure and from a learned potential's guess.", "Formation energy: −2.835 eV per atom, from hcp Be (space group P6_3/mmc), fcc Al (space group Fm-3m), H₂ molecules, Si (space group Fd-3m) and O₂ molecules.", "Magnetism: no moments survive from a start with parallel spins.", "Band gap (r²SCAN+rVV10): 6.31 eV, indirect, from the zone-boundary point k = (0, 0, 0.5) to Γ. The least direct gap is 6.45 eV, at Γ. Here k is in the reciprocal axes of the conventional cell."]}, "run_times": {"this_calculation": ["The learned potential PET-MAD, first guess at the structure, which DFT may not use (36 atoms): 20 s on 4 vCPUs (AMD EPYC).", "r²SCAN+rVV10 single point, 3 runs (36 atoms): from 8 s to 21 s (both of those: 30 k-points, spin-polarised) on 16 vCPUs (Intel Xeon), summing to 43 s.", "r²SCAN+rVV10 relaxation, 2 runs (36 atoms): 9 s (30 k-points, 6 steps) and 9 s (24 k-points, 7 steps) on 16 vCPUs (Intel Xeon).", "r²SCAN+rVV10 single point with band energies, 2 runs (36 atoms, 30 k-points): 6 s (bands at 20 k-points) and 14 s (bands at 82 k-points) on 16 vCPUs.", "Together these used 23 vCPU-minutes."]}}